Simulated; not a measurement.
{"reaction": "AlH2(NEt2) → AlH2(NHEt) + C2H4", "what": "Loss of an alkene from NEt2 in (diethylamido)dihydridoaluminium, in the gas", "ligands": {"NEt2": "diethylamido", "NHEt": "ethylamido"}, "about": "Each species is calculated as one uncharged molecule in vacuum, in its lowest form found, whatever its form in a real solid, liquid or vapour. Molecules are chosen to fill series, and some have never been made.", "series": ["Loss of an alkene from NEt2 in MH2(NEt2), in the gas", "Loss of an alkene from X in AlH2X, in the gas", "Loss of an alkene from NEt2 in Al(NEt2)Z2, in the gas"], "method": {"program": "The DFT code, in Gaussian basis sets, with all electrons and scalar relativity (X2C).", "structures": "Shapes, conformers and spins were searched with the learned potential OrbMol-v2. The lowest few of each spin were then relaxed in PBE0-D3(BJ), which also gave the harmonic vibrations. That used x2c-TZVPPall on C and H, and the energies' basis on other atoms.", "energies": "Single points on those structures, each with a search for lower electronic states, in x2c-TZVPPall (quadruple zeta from K on) with added diffuse functions, and with no counterpoise correction. Open shells are unrestricted, and so is a singlet where that lowers it. Each species has the spin that is lowest in ωB97M-V, which is the main method. ωB97M(2) is a double hybrid.", "CCSD(T)": "On restricted Hartree–Fock orbitals, in x2c-TZVPPall, plus MP2's change on going to x2c-QZVPPall with added diffuse functions. Hf to Hg instead have cc-pwCVTZ-PP and cc-pwCVQZ-PP, with core potentials. The valence is correlated, with any shells just under it, and the rest is frozen. It isn't extrapolated to a complete basis.", "thermal_terms": "An ideal gas at 1 bar, of rigid rotors with PBE0-D3(BJ)'s unscaled harmonic vibrations. The entropy of modes under about 100 cm⁻¹ is damped by Grimme's formula. Only one conformer counts, so entropies and free energies of floppy molecules are rough. All the methods share these terms, and the spin–orbit shift.", "charges_and_bond_orders": "Intrinsic charges and spin populations come from the DFT code's own form of intrinsic atomic orbitals, and bond orders are Wiberg–Mayer indices in similar orbitals.", "spin_orbit_coupling": "Only degenerate radicals' first-order lowering is counted, from their PBE0 orbitals, or for a free atom from the DFT code's built-in PBE atom."}, "check_against_measurements": "This kind of step is unchecked, as the check had no such case. On 16 measured enthalpies of reductive elimination (of H2, CH4, SiH4 or a halogen, mostly from groups 13 and 14), ωB97M-V is off by a mean of 11 kJ/mol (3.7%), and passes the marks that were set beforehand.", "check_of_the_search": "Of 139 random reactions that were searched again, with 2.5 times the effort and other random starts, 0 of 263 species and 2 of 32 saddles came out over 4 kJ/mol lower. The largest fall in a barrier was 41 kJ/mol (13%). The reaction enthalpies moved by a mean of 0.1 kJ/mol (0.04%). That leaves out 1 whose repeat hadn't ended.", "products_less_reactants": {"enthalpy_at_298_K_kJ_per_mol": {"ωB97M-V": 70.6, "PBE0-D3(BJ)": 84.5, "r²SCAN-D4": 75.3, "ωB97M(2)": 73.1, "CCSD(T)": 68.1}, "agreement": "The 5 values agree on its sign. They span 16 kJ/mol, or 23% of ωB97M-V's.", "its_parts_kJ_per_mol": {"ωB97M-V electronic energy": 81.5, "spin–orbit shift": 0.0, "PBE0-D3(BJ) zero-point energy": -14.7, "heating to 298 K": 3.8}, "PBE0-D3(BJ)_entropy_at_298_K_J_per_mol_K": 171, "ωB97M-V_Gibbs_energy_at_1_bar_kJ_per_mol": {"298 K": 20, "500 K": -16, "700 K": -51}, "D3(BJ)_dispersion's_part_of_PBE0's_value_kJ_per_mol": 12.0}, "barrier": {"path": "One step, in the reactant's spin, in which a hydrogen moves from the alkyl group's second carbon to the ligand's donor atom, whose bond to that group breaks. No other mechanism was searched, and one may be faster.", "search": "It's the lowest found in 32 tries with the learned potential OrbMol-v2, refined in PBE0-D3(BJ). Only the potential's own saddle, which lies close by, was followed downhill to both sides.", "check_against_measurements": "This kind of step is unchecked, as the check had no such case. A check on 9 measured activation energies (of β-hydride elimination from alkyls of B, Al and Ga, and of the decay of SiH4, Si2H6 and GeH4) missed its marks, as only 5 gave a saddle in PBE0. With ωB97M-V added for such saddles, 9 of the same cases give one, and ωB97M-V is off by a mean of 10 kJ/mol (6.3%), and most on Si2H6, whose saddle lies under its products. Its changes between like molecules are 83% off, and too few are clear for a verdict.", "from_the_separate_reactants_to_the_saddle_without_tunnelling": {"enthalpy_at_298_K_kJ_per_mol": {"ωB97M-V": 309.6, "PBE0-D3(BJ)": 299.0, "r²SCAN-D4": 294.4, "ωB97M(2)": 314.4, "CCSD(T)": 313.4}, "agreement": "The 5 values agree on its sign. They span 20 kJ/mol, or 6% of ωB97M-V's.", "its_parts_kJ_per_mol": {"ωB97M-V electronic energy": 330.6, "spin–orbit shift": 0.0, "PBE0-D3(BJ) zero-point energy": -21.0, "heating to 298 K": 0.0}, "PBE0-D3(BJ)_entropy_at_298_K_J_per_mol_K": 5, "ωB97M-V_Gibbs_energy_at_1_bar_kJ_per_mol": {"298 K": 308, "500 K": 307, "700 K": 305}, "D3(BJ)_dispersion's_part_of_PBE0's_value_kJ_per_mol": -2.1}, "saddle_in_PBE0-D3(BJ)": {"imaginary_wavenumber_cm⁻¹": 1378, "breaking": [{"bond": "C–H", "length_Å": 1.631, "order": 0.33}, {"bond": "N–C", "length_Å": 1.521, "order": 0.91}], "forming": [{"bond": "N–H", "length_Å": 1.193, "order": 0.53}], "moving_hydrogen's_intrinsic_charge_e": 0.27, "centre's_intrinsic_charge_e": 0.86, "atoms_Å": "Al 0.000 0.000 0.000; H 0.639 1.388 0.372; H 0.649 -1.103 -0.934; C -3.956 -1.467 0.527; C -2.569 -1.360 -0.076; N -1.773 -0.268 0.504; C -1.393 -0.418 1.969; C -1.992 0.815 2.540; H -3.921 -1.650 1.601; H -4.521 -0.547 0.370; H -4.498 -2.290 0.060; H -2.026 -2.303 0.042; H -2.646 -1.179 -1.151; H -1.775 -1.358 2.369; H -0.257 -0.541 2.022; H -2.372 0.724 3.557; H -2.424 0.611 0.981; H -1.338 1.685 2.454"}}, "rates": {"method": "Transition-state theory for this one path, with no tunnelling or recrossing. It's capped where the step or its reverse would outrun the collisions of hard spheres 5 Å across. It's the forward rate alone, in the high-pressure limit, so a small molecule at a reactor's pressure can be far slower, and a surface far faster. The rates aren't checked against measurements, and an error of 10 kJ/mol changes one 8-fold at 300 °C. The methods share their entropies, whose error can be tenfold too, and isn't in the spread.", "200 °C": {"log10_of_the_rate_per_s": {"ωB97M-V": -20.9, "PBE0-D3(BJ)": -19.7, "r²SCAN-D4": -19.2, "ωB97M(2)": -21.4, "CCSD(T)": -21.3}, "spread_across_methods_in_powers_of_ten": 2.2, "in_ωB97M-V": {"set_by": "the saddle", "ΔH_kJ_per_mol": 310, "log10_of_the_prefactor_of_exp(−ΔH/RT)_per_s": 13.3}}, "300 °C": {"log10_of_the_rate_per_s": {"ωB97M-V": -14.8, "PBE0-D3(BJ)": -13.8, "r²SCAN-D4": -13.4, "ωB97M(2)": -15.2, "CCSD(T)": -15.1}, "spread_across_methods_in_powers_of_ten": 1.8, "in_ωB97M-V": {"set_by": "the saddle", "ΔH_kJ_per_mol": 310, "log10_of_the_prefactor_of_exp(−ΔH/RT)_per_s": 13.5}}, "400 °C": {"log10_of_the_rate_per_s": {"ωB97M-V": -10.5, "PBE0-D3(BJ)": -9.7, "r²SCAN-D4": -9.3, "ωB97M(2)": -10.9, "CCSD(T)": -10.8}, "spread_across_methods_in_powers_of_ten": 1.6, "in_ωB97M-V": {"set_by": "the saddle", "ΔH_kJ_per_mol": 310, "log10_of_the_prefactor_of_exp(−ΔH/RT)_per_s": 13.5}}}, "species": [{"species": "AlH2(NEt2)", "name": "(diethylamido)dihydridoaluminium", "formula": "C4H12AlN", "spin": "singlet", "starts_relaxed": {"by the learned potential": 32, "by DFT, until clearly higher": 3}, "in_PBE0-D3(BJ)": {"bonds_to_the_centre": [{"ligand": "H", "count": 2, "distances_Å": {"Al–H": 1.584}, "bond_order": 0.92, "relaxed_force_constant_N_per_m": 211, "ligand's_intrinsic_charge_e": -0.23}, {"ligand": "NEt2", "count": 1, "distances_Å": {"Al–N": 1.772}, "bond_order": 0.99, "relaxed_force_constant_N_per_m": 388, "ligand's_intrinsic_charge_e": -0.34}], "angles_degrees": {"H–Al–H": [125], "H–Al–N": [117, 118]}, "centre's_charge_e": {"intrinsic": 0.8, "Bader": 2.27}, "dipole_moment_D": 1.15, "highest_filled_level_eV": -6.45, "orbital_gap_eV": 5.61, "zero_point_energy_kJ_per_mol": 401.5, "entropy_at_298_K_J_per_mol_K": 375, "strongest_harmonic_infrared_bands_[cm⁻¹,km/mol]": [[585, 171], [767, 252], [1222, 112], [1924, 348], [3125, 120]], "atoms_Å": "Al 0.000 0.000 0.000; H -0.069 -0.146 -1.575; H 1.185 0.682 0.798; C -2.683 -2.750 0.702; C -2.493 -1.293 0.313; N -1.354 -0.649 0.941; C -1.395 -0.570 2.390; C -2.559 0.238 2.942; H -1.782 -3.329 0.489; H -2.912 -2.862 1.764; H -3.513 -3.186 0.142; H -2.356 -1.230 -0.771; H -3.417 -0.741 0.529; H -1.417 -1.576 2.831; H -0.458 -0.118 2.727; H -3.521 -0.221 2.708; H -2.558 1.249 2.529; H -2.486 0.311 4.029"}}, {"species": "AlH2(NHEt)", "name": "(ethylamido)dihydridoaluminium", "formula": "C2H8AlN", "spin": "singlet", "starts_relaxed": {"by the learned potential": 32, "by DFT, until clearly higher": 2}, "in_PBE0-D3(BJ)": {"bonds_to_the_centre": [{"ligand": "H", "count": 2, "distances_Å": {"Al–H": 1.583}, "bond_order": 0.92, "relaxed_force_constant_N_per_m": 212, "ligand's_intrinsic_charge_e": -0.24}, {"ligand": "NHEt", "count": 1, "distances_Å": {"Al–N": 1.767}, "bond_order": 1.01, "relaxed_force_constant_N_per_m": 393, "ligand's_intrinsic_charge_e": -0.36}], "angles_degrees": {"H–Al–H": [125], "H–Al–N": [117, 118]}, "centre's_charge_e": {"intrinsic": 0.83, "Bader": 2.28}, "dipole_moment_D": 1.18, "highest_filled_level_eV": -6.9, "orbital_gap_eV": 6.12, "zero_point_energy_kJ_per_mol": 252.6, "entropy_at_298_K_J_per_mol_K": 327, "strongest_harmonic_infrared_bands_[cm⁻¹,km/mol]": [[567, 151], [594, 106], [775, 226], [1923, 106], [1932, 242]], "atoms_Å": "Al 0.000 0.000 0.000; H -0.266 0.977 -1.217; H 1.431 -0.433 0.517; C -3.546 0.242 1.726; C -2.812 -0.398 0.561; N -1.413 -0.652 0.838; H -4.595 0.421 1.479; H -3.087 1.195 1.995; H -3.516 -0.405 2.606; H -3.326 -1.326 0.278; H -2.872 0.259 -0.312; H -1.294 -1.274 1.625"}}, {"species": "C2H4", "name": "ethylene", "formula": "C2H4", "smiles": "C=C", "spin": "singlet"}], "run_times": ["search over shapes, conformers and spins, with the learned potential OrbMol-v2, 3 runs (6 to 18 atoms): 14 to 68 s each on 4 vCPUs (AMD EPYC).", "PBE0-D3(BJ) relaxations and vibrations, in the DFT code (18 atoms): 124 s on 8 vCPUs (AMD EPYC).", "single points in four functionals, with PBE0's charges and bond orders, in the DFT code, 2 runs (18 atoms): 71 to 86 s each on 8 vCPUs (AMD EPYC).", "PBE0-D3(BJ) relaxations and vibrations, in the DFT code, 2 runs (6 to 12 atoms): 10 to 80 s each on 4 vCPUs (AMD EPYC).", "single points in four functionals, with PBE0's charges and bond orders, in the DFT code, 2 runs (6 to 12 atoms): 17 to 72 s each on 4 vCPUs (AMD EPYC).", "CCSD(T) in a triple-zeta basis, and MP2 in a quadruple-zeta one, in the DFT code, 2 runs (18 atoms): 112 to 132 s each on 16 vCPUs (AMD EPYC).", "CCSD(T) in a triple-zeta basis, and MP2 in a quadruple-zeta one, in the DFT code (12 atoms): 31 s on 8 vCPUs (AMD EPYC).", "CCSD(T) in a triple-zeta basis, and MP2 in a quadruple-zeta one, in the DFT code (6 atoms): 5 s on 4 vCPUs (AMD EPYC).", "search for the saddle point, with the learned potential OrbMol-v2 (18 atoms): 563 s on 4 vCPUs (AMD EPYC).", "PBE0-D3(BJ) saddle search and vibrations, in the DFT code (18 atoms): 182 s on 8 vCPUs (AMD EPYC)."]}